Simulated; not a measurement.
{"formula": "K2AgSb", "space_group": "Cmcm", "property": "point defect", "of": {"defect": "Ba on K's site"}, "method": {"name": "r²SCAN+rVV10 supercell at one k-point, searched from several starting structures in PBEsol, corrected for its size, and set against HSE06's band edges", "program": "VASP 6.6.1, with our DFT code for the band edges and the permittivity, and pydefect 0.10.1 for the correction"}, "notes": ["Charges from +1 to −1 were calculated, in a supercell of 48 atoms whose images lie 10.4 Å apart. There, at one mean-value k-point, away from Γ, VASP relaxed ten defect structures with PBEsol, and then, with r²SCAN+rVV10, the best at each charge that the defect held. A relaxation stops, often at its first step in the second functional, once it is predicted to gain under 4 meV more in the first or 8 meV in the second, and that gain is counted. One that runs out of steps may have up to 50 meV left. The size correction (after Kumagai and Oba) uses a static permittivity of 7.6 to 12.8 by axis.", "Only the nearest neighbours are listed, so longer bonds may be left out.", "The remaining notes are on the crystal's structure and ground state.", "The gap in r²SCAN+rVV10 is typically 20 to 30% too narrow, by our tests."], "caution": "Some of these results are doubtful; see the notes after them.", "values": {"host_band_gap_eV": 1.7, "stable_charges": [1, 0], "transition_levels": [{"charges": "+1/0", "above_valence_band_eV": 1.64, "below_conduction_band_eV": 0.05, "kind": "shallow donor"}], "formation_energy_with_fermi_level_at_valence_band_top_eV": {"+1": -0.46, "0": 1.18}, "formation_energy_with_fermi_level_in_mid_gap_eV": 0.38, "growth_for_these_energies": {"favours_the_defect": "most", "chemical_potentials_from_elements_at_0_K_eV": {"Ba": -1.44, "K": -0.28}, "in_equilibrium_with": ["elemental Ag", "solid KBaSb from OQMD"]}}, "structure": {"cell": {"a": 10.384, "b": 8.283, "c": 6.199}, "sites": [["K", "8g", 0.1719, 0.3526, 0.25], ["Ag", "4a", 0, 0, 0], ["Sb", "4c", 0, 0.7338, 0.25]], "relaxed_in": "r²SCAN+rVV10", "starting_structure": "a measured one from the Crystallography Open Database"}, "ground_state": {"method": "r²SCAN+rVV10", "program": "our DFT code", "energy_above_hull_meV_per_atom": 0, "magnetic_order": "none"}, "notes_on_the_results": {"notes": ["Aligned by the mean electrostatic potential, HSE06's valence-band top lies 0.21 eV below r²SCAN+rVV10's, and its conduction-band bottom 0.11 eV above r²SCAN+rVV10's, whose gap is 1.38 eV with the supercell's settings. These values leave out spin–orbit coupling, which narrows the ground state's gap by 0.03 eV. Unless it is said below, a deep level stays put while those edges move, so its depth changes by that edge's shift.", "The level (+1/0) is shallow: no deeper state of its electron was found by a search that began in PBEsol, and a hydrogen-like model with a calculated band mass of 0.4 free-electron masses binds it by roughly 0.053 eV.", "At a charge of +1, it has 4 Sb at 3.49 to 3.56 Å, 4 Ag at 3.69 to 3.91 Å and 5 K at 3.77 to 4.06 Å, where K had 4 Sb at 3.55 to 3.65 Å, 5 K at 3.57 to 3.95 Å and 4 Ag at 3.76 to 3.94 Å.", "At a charge of −1 the extra electrons spread widely from each of the search's usual starting structures that settled in PBEsol, whose conduction band lies too low. So four distorted starting structures were relaxed again at a k-point where that band lies 0.40 eV higher. None gave a settled structure with those electrons localised in the gap. A DX centre isn't ruled out.", "With the Fermi level less than 0.46 eV above the valence-band top its energy is below zero, so it would form until it had pushed the Fermi level back.", "The remaining notes are on the crystal's structure and ground state.", "The crystal's relaxation began in space group C222_1 with 8 atoms in the primitive cell, and ended within 0.03 Å of the higher symmetry of space group Cmcm."], "on_the_method": {"known_error": "Twenty donors' levels were 0.15 eV from measured ones on average, but the seven deeper than 0.1 eV were 0.4 off and the worst 1.4; formation energies were 0.5 eV off for Schottky and Frenkel pairs, nearly all in halides, and a like calculation of neutral oxygen vacancies was 0.8 eV off."}}, "run_times": {"this_property": ["Our DFT code, r²SCAN single point, 2 runs (8 atoms): 9 s (36 k-points) and 12 s (144 k-points) on 4 vCPUs (AMD EPYC).", "Our DFT code, r²SCAN single point with band energies, 2 runs (8 atoms, 36 k-points): 9 s (bands at 32 k-points) and 15 s (bands at 67 k-points) on 4 vCPUs (AMD EPYC).", "Our DFT code, HSE06 single point with band energies (8 atoms, 64 k-points, bands at 2 k-points): 79 s on 16 vCPUs (AMD EPYC).", "Our DFT code, r²SCAN single point with band energies (8 atoms, 105 k-points, bands at 4 k-points): 13 s on 4 vCPUs (AMD EPYC).", "Our DFT code, r²SCAN DFPT Γ-point phonons, permittivity and Born charges with their ground state (8 atoms, 72 k-points, 252-point k-mesh for the density and further k-points of its own for the field's response): 79 s on 16 vCPUs (AMD EPYC).", "pydefect, finite-size charge corrections, 9 runs: 2 to 3 s each on 4 vCPUs, summing to 19 s.", "Its runs, timed or not, include those on the perfect crystal, and any on an element, but not those behind its hull of competing phases."]}}